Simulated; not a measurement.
{"material": "amorphous Sb₁₉Ge₅Te₇₆", "family": "selector and phase-change alloys", "design": {"base": "Te", "second": "Sb", "second_percent": 19, "third": "Ge", "third_percent": 5, "fourth": null, "fourth_percent": 0}, "nominal_atomic_percent": {"Ge": 5.0, "Sb": 19.0, "Te": 76.0}, "method": "One cell of this glass, which learned potentials quenched from the melt and DFT then relaxed. One cell's values scatter about the glass's. The melts were cooled under a load, which was chosen to bring six trial glasses near their measured densities. So fast a quench leaves more disorder than a real glass has, and the composition may really crystallise or unmix. VASP then calculated the cells in r²SCAN+rVV10 at one k-point, without spin. A cell counts as relaxed if no force is over 0.15 eV/Å. A learned potential proposes how the ions follow a strain or a field, and directions in which it slides are pinned. That can leave one cell's modulus a fifth too high. The moduli are Voigt's averages, an upper bound. Neighbours are counted within 0.4 Å of the sum of their covalent radii but not across four-membered rings, and their means are over the atoms. The mean bond length averages each kind of bond's median. The formation energy is from the elements' crystals and molecules, whose runs had their own cutoff and k-meshes, with no correction. The electrons' responses are plain r²SCAN's. The spectrum is of independent electrons on a finer mesh, with the empty bands raised by HSE06's shift. Tauc's line is fitted where α is 100,000 to 400,000 per cm. The index is at 1550 nm, from that spectrum alone. The index leaves out the defects' absorption, below the Tauc gap or under 0.25 eV in r²SCAN. A nearly gapless cell's index can be a fifth from the others'.", "check_against_measurements": {"summary": "Against measurements on chalcogenide films and glasses, this method's mean error, and its root-mean-square error in a change, were: density 3% low and 4% (32 cases, and 1 with no value); Young's modulus 14% low and 20% (32 cases); index 7% high and 11% (18 cases); dielectric constant κ 4% high and 24% (8 cases, and 2 with no value); Tauc gap 22% low and 29% (27 cases). Over amorphous materials of all sorts, they were 1% high and 2% for 50 bond lengths, and 1% high and 13% for 53 coordination numbers. Between like materials the Tauc gap did no better than predicting no change. There were too few cases to judge dielectric constant κ. No formation energy or thermal conductivity was compared.", "properties": {"density": {"bar": "met", "least_change_taken_as_resolved": "10%"}, "Young's modulus": {"bar": "missed, with an error in a change of 20%, against a bar of 13% and 44% for predicting no change", "least_change_taken_as_resolved": "22%"}, "refractive index": {"bar": "missed, with an error in a change of 11%, against a bar of 3.5% and 22% for predicting no change", "least_change_taken_as_resolved": "13%"}, "mean bond length": {"bar": "missed, with an error in a change of 2.7% among films, against a bar of 2% and 22% for predicting no change", "least_change_taken_as_resolved": "4%"}, "mean coordination number": {"bar": "missed, with an error in a change of 13% (15% among films), against a bar of 10% and 69% for predicting no change", "least_change_taken_as_resolved": "17%"}}, "failed": {"Tauc gap, between like materials": "an error in a change of 29%, against a bar of 9% and 24% for predicting no change"}}, "atoms_in_the_cell": {"Ge": 5, "Sb": 20, "Te": 78}, "density_g_per_cm3": 5.787, "youngs_modulus_gpa": 22.139, "mean_coordination": 2.583, "mean_bond_length_angstrom": 2.843, "formation_energy_ev_per_atom": 0.047, "bulk_modulus_gpa": 19.298, "shear_modulus_gpa": 8.458, "failures": [], "structure_from_the_learned_potential": {"cubic_cell_side_angstrom": 15.191, "positions_angstrom": {"Ge": [[2.643, 11.597, 13.084], [13.388, 12.631, 9.492], [13.579, 6.397, 12.074], [13.479, 4.088, 12.985], [9.838, 3.092, 8.836]], "Sb": [[11.143, 11.766, 6.852], [10.683, 2.205, 0.72], [4.218, 4.215, 5.097], [13.464, 10.171, 12.738], [11.688, 7.072, 5.42], [14.552, 8.95, 9.012], [8.786, 3.526, 4.745], [4.442, 8.382, 5.621], [8.889, 10.061, 4.068], [3.673, 6.942, 1.94], [2.801, 12.936, 1.517], [5.861, 9.412, 10.205], [14.934, 1.807, 3.321], [0.115, 14.97, 6.95], [12.915, 3.877, 3.997], [9.396, 5.597, 13.967], [4.242, 5.997, 9.037], [3.155, 2.526, 9.391], [7.665, 0.21, 9.241], [0.026, 4.428, 7.132]], "Te": [[1.75, 2.445, 6.154], [2.847, 10.183, 7.483], [8.558, 10.609, 10.44], [6.897, 14.593, 5.671], [2.878, 8.304, 10.048], [14.537, 13.287, 0.688], [9.862, 14.558, 10.925], [12.909, 0.302, 12.718], [6.454, 7.417, 7.995], [5.168, 11.492, 12.407], [12.22, 12.238, 1.893], [5.792, 0.54, 15.131], [13.373, 6.393, 9.466], [9.754, 8.903, 6.545], [2.782, 0.347, 2.77], [11.547, 12.146, 13.476], [8.118, 3.46, 0.085], [5.501, 5.333, 15.162], [9.613, 14.788, 0.067], [14.833, 10.385, 0.324], [14.564, 13.272, 11.803], [6.222, 3.823, 7.179], [9.495, 1.281, 7.024], [13.328, 10.938, 4.151], [2.73, 6.242, 6.657], [0.077, 6.979, 0.315], [5.46, 11.238, 8.04], [8.515, 12.164, 8.14], [14.442, 4.195, 0.22], [5.594, 12.793, 0.914], [2.229, 4.481, 2.595], [7.795, 6.29, 11.661], [15.018, 12.12, 7.555], [2.152, 13.973, 14.088], [11.811, 14.296, 8.273], [2.206, 8.68, 3.767], [2.449, 4.545, 12.963], [9.641, 12.758, 4.581], [6.139, 10.789, 4.54], [0.605, 7.51, 12.786], [9.637, 5.468, 7.82], [4.248, 6.726, 13.109], [1.105, 4.44, 9.822], [5.736, 10.007, 1.803], [1.617, 0.249, 10.006], [2.706, 14.25, 5.928], [13.834, 14.728, 4.533], [2.376, 9.912, 15.063], [0.017, 5.837, 3.647], [9.906, 9.451, 0.709], [9.559, 5.96, 3.332], [12.127, 10.321, 9.803], [5.266, 1.185, 7.05], [3.388, 1.783, 0.446], [5.629, 14.832, 11.346], [6.186, 9.251, 13.941], [8.607, 0.807, 12.951], [9.018, 10.893, 13.691], [13.798, 1.078, 0.808], [11.064, 3.185, 12.788], [6.414, 2.87, 3.212], [7.831, 7.437, 0.506], [2.536, 11.677, 4.918], [14.222, 8.459, 6.294], [12.213, 2.859, 9.857], [4.229, 2.601, 12.073], [11.779, 5.178, 1.64], [11.772, 7.871, 13.243], [10.566, 1.673, 3.546], [14.904, 2.147, 11.959], [1.336, 11.131, 10.933], [10.201, 6.679, 10.271], [12.498, 8.458, 3.064], [3.828, 13.786, 9.523], [13.125, 2.516, 7.177], [5.796, 6.382, 3.785], [6.579, 0.089, 2.848], [7.738, 2.829, 10.39]]}}, "structure_relaxed_by_dft": {"cubic_cell_side_angstrom": 15.409, "positions_angstrom": {"Ge": [[2.724, 11.657, 13.24], [13.366, 12.649, 9.604], [13.848, 6.438, 12.246], [13.653, 4.166, 13.239], [9.964, 3.385, 8.877]], "Sb": [[11.266, 12.178, 5.513], [10.726, 2.252, 0.992], [4.342, 4.182, 5.275], [13.433, 10.354, 12.814], [12.02, 7.571, 5.51], [14.761, 9.005, 9.176], [8.957, 3.548, 4.769], [4.323, 8.476, 5.84], [8.446, 10.029, 3.435], [3.444, 6.937, 2.226], [2.894, 13.095, 1.547], [6.308, 9.761, 10.183], [14.873, 1.854, 3.456], [0.171, 15.108, 7.205], [13.111, 4.05, 4.34], [9.311, 5.859, 13.947], [4.935, 6.116, 9.183], [3.226, 2.272, 9.645], [8.024, 0.425, 9.449], [0.228, 4.321, 7.637]], "Te": [[1.657, 2.303, 6.198], [2.845, 10.257, 7.718], [8.919, 11.593, 10.639], [7.178, 14.762, 5.644], [3.668, 8.349, 10.477], [14.737, 13.463, 0.437], [10.502, 15.07, 11.137], [12.929, 0.149, 12.827], [6.649, 7.905, 7.758], [5.248, 11.564, 12.539], [12.325, 12.172, 1.124], [5.669, 0.683, 0.055], [13.687, 6.39, 9.623], [10.252, 9.675, 6.368], [2.689, 0.22, 2.862], [11.439, 12.25, 13.711], [7.622, 3.654, 14.669], [5.651, 5.353, 0.349], [9.537, 15.121, 0.106], [15.078, 10.65, 0.254], [14.769, 13.243, 11.809], [6.362, 3.647, 7.279], [9.755, 1.415, 7.185], [13.445, 11.239, 3.885], [2.962, 6.084, 7.131], [0.52, 6.991, 0.091], [5.713, 11.768, 8.122], [8.391, 12.838, 8.189], [14.845, 4.348, 0.206], [5.688, 13.07, 0.962], [2.002, 4.49, 2.902], [7.868, 6.822, 11.591], [14.939, 12.205, 7.62], [2.271, 14.054, 14.338], [11.838, 14.478, 8.628], [1.992, 8.676, 3.81], [2.929, 4.188, 13.4], [9.303, 12.734, 3.49], [6.003, 10.834, 4.866], [0.81, 7.362, 12.77], [9.755, 5.766, 7.801], [4.57, 6.476, 13.398], [1.401, 4.295, 10.318], [5.862, 10.291, 2.032], [1.664, 0.041, 10.326], [2.695, 14.307, 6.086], [13.897, 15.007, 4.835], [2.411, 10.002, 15.257], [0.036, 5.759, 4.506], [9.952, 9.457, 0.595], [9.752, 5.908, 3.303], [12.235, 10.251, 9.977], [5.624, 0.895, 7.396], [3.224, 1.878, 0.677], [6.069, 14.813, 11.384], [6.185, 9.341, 14.269], [8.754, 0.95, 13.177], [8.714, 10.931, 13.946], [13.458, 1.284, 0.953], [11.148, 3.419, 13.247], [6.596, 3.028, 3.184], [7.793, 7.488, 0.641], [2.255, 11.686, 5.311], [14.552, 8.613, 6.413], [12.264, 3.177, 10.052], [4.551, 2.274, 12.221], [12.114, 5.185, 1.85], [12.049, 7.876, 13.517], [10.673, 1.569, 3.76], [14.859, 2.09, 12.056], [1.398, 11.305, 11.041], [10.358, 6.909, 10.248], [12.674, 8.709, 2.99], [4.068, 13.955, 9.609], [13.465, 2.462, 7.627], [5.748, 6.43, 3.98], [6.589, 0.262, 2.845], [7.959, 3.087, 10.527]]}}, "run_times": ["melt and quench on a learned NEP in LAMMPS, and an anneal on PET-MAD-S 1.6, 6 runs (97 to 103 atoms): 1,005 to 1,506 s each on 4 vCPUs (AMD EPYC).", "r²SCAN+rVV10 relaxation in VASP, 6 runs (97 to 103 atoms): 1,251 to 4,072 s each on 16 vCPUs (AMD EPYC, Intel Xeon).", "r²SCAN response to a field in VASP (97 atoms): 1,994 s on 16 vCPUs (Intel Xeon).", "r²SCAN+rVV10 force constants in VASP (97 atoms): 787 s on 16 vCPUs (AMD EPYC).", "r²SCAN+rVV10 elastic constants in VASP, 6 runs (97 to 103 atoms): 920 to 2,497 s each on 16 vCPUs (AMD EPYC, Intel Xeon).", "HSE06 levels in VASP, 4 runs (97 to 103 atoms): 169 to 320 s each on 16 vCPUs (AMD EPYC, Intel Xeon).", "r²SCAN optical spectrum in VASP, 4 runs (97 to 103 atoms): 655 to 992 s each on 16 vCPUs (AMD EPYC).", "r²SCAN response to a field in VASP, with no result, 3 runs: 131 to 9,003 s each on 16 vCPUs (AMD EPYC, Intel Xeon)."]}